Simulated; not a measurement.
{"material": "amorphous SiO₂/largely crystalline HfO₂ with an oxide layer of Ac, at 3.6×10¹⁴ cations/cm²", "family": "thinner and thicker dipole layers between amorphous silica and largely crystalline hafnia", "design": {"dopant": "Ac", "codopant": null, "share": 50, "cations": 4}, "added_cations_1e14_per_cm2": {"Ac": 3.63}, "method": "Learned potentials made this structure. NEP89 quenched the two films, and PET-MAD relaxed them, and then, with every mass set to 25 u, melted the middle of the stack at 5000 K, held it at 3200 K for 4.5 ps, cooled it to 1400 K in 9 ps and then to 100 K, and relaxed it. r²SCAN at 500 eV (PAW, Γ point, dipole correction) then relaxed it for up to 12 steps, towards 0.12 eV/Å. Atoms tagged 0 stayed where the potentials put them, and those tagged 2 moved as one body. The undoped stacks' and crystalline oxides' values were calculated beforehand in the DFT code, with the same PAW files. A threshold shift is the vacuum step of a blank, which is the same stack with a layer of HfO₂, less this stack's. The blank's layer has as many cations as this one. What HSE06 adds to the blank is taken from a blank with eight. No cell was tested for whether bonds still join the silica to the hafnia.", "check_against_measurements": "At this dose the method failed its check. With La, Al and Y, mean shifts from the blank were 0.165 V off, where predicting no shift gives 0.166, though the three came out in the measured order. From the stack with no layer, which wasn't the check's zero, they were 0.05 V off. The measured values were interpolated or scaled from other doses, and the other elements and quantities are unchecked at this one. No measured shift was compared for Ac.", "limits": "There is no silicon channel, gate metal or fixed charge, and the layer was put at the interface by hand. The potentials have no explicit long-range electrostatics. PET-MAD's energies favour large dipoles more than r²SCAN's do, so it probably exaggerates differences between layers. The slab's free faces can set its gap. The melt's height is fixed by an assumed volume for each oxide, which the added thickness mostly repeats.", "note": "This is one small glass. Its step scatters from glass to glass by 0.6 to 1.2 V, depending on the layer, so only the mean of many is a prediction. A state's shares are as the DFT code divides it among the atoms, and another division would give other shares.", "zero_of_the_shifts": "The blank only adds HfO₂ to HfO₂, which should shift nothing, yet its vacuum step lies 0.21 ± 0.05 V from that of the stack with no layer, for an unknown cause. So the zero of these shifts is unsure by about that much, and those from the blank were mostly more negative than the measured ones.", "threshold_shift_of_all_cells_V": {"mean": -0.321, "standard_error": 0.074, "cells": 128, "mean_from_the_stack_with_no_layer": -0.108}, "r2SCAN": {"vacuum_step_hafnia_less_silica_eV": -1.04, "slab_gap_eV": 4.455, "highest_filled_state_shares": {"O": 0.94, "Si": 0.0, "Hf": 0.04, "Ac": 0.01}, "lowest_empty_state_shares": {"O": 0.4, "Si": 0.0, "Hf": 0.6, "Ac": 0.0}, "threshold_shift_V": -0.232, "largest_force_left_eV_per_angstrom": 0.112, "dopants": {"Ac": {"effective_coordination_number": 5.93, "oxygen_bond_angstrom": 2.547, "share_of_its_oxygens_on_Si": 0.61, "share_of_its_oxygens_on_Hf": 0.5}}, "Si_O_Si_bridges": 42, "oxygens_on_one_Si": 12, "O_O_bonds": 0}, "structure_from_the_learned_potentials": {"cell_angstrom": [10.5, 10.5, 28.0], "elements": "O Si O O O Si Si Si Si O O Si O O O O Si O O O O O O Si O Si O O O O O Si O O O O Si O O Si O O Si O Si Si O O O Si Si Si Si O Si Si O Si O O O Si Si O O O O O O O O O O Hf O O O Hf Hf Hf O O O Hf O O O O Hf Hf Hf Hf O Hf Hf O O O O O Hf Hf O O O Hf Hf Hf O O O O O O O Hf O O O O O O O Hf O O Hf Hf Hf O O Hf O O O O Hf O O O O O O Hf O O O O Ac Ac Ac Ac O O", "tags": "1001110111111100000110001101011101111010101110000101000111010000011100012222111221212111111121221122212122212222111211122112121221112211221122121111111111", "positions_angstrom": [[4.081, 8.05, 11.077], [4.524, 10.298, 5.684], [1.972, 4.996, 6.229], [3.491, 10.373, 9.894], [0.512, 5.808, 12.484], [3.883, 4.448, 11.99], [3.104, 3.962, 6.8], [9.96, 6.931, 12.004], [5.317, 7.596, 10.087], [0.981, 8.74, 9.92], [8.502, 6.618, 12.649], [0.754, 9.456, 11.348], [2.377, 4.154, 11.467], [8.944, 2.372, 9.986], [4.598, 0.019, 7.321], [3.506, 0.895, 5.02], [0.924, 6.164, 6.695], [7.426, 4.479, 6.077], [9.435, 8.549, 8.393], [4.431, 8.022, 14.187], [8.613, 0.794, 15.122], [1.912, 10.171, 6.625], [0.801, 6.593, 8.264], [9.848, 1.529, 6.028], [10.425, 8.46, 12.349], [7.656, 10.051, 15.493], [3.828, 8.836, 5.459], [8.278, 1.186, 12.238], [4.62, 3.964, 6.133], [6.52, 5.103, 13.013], [4.941, 6.501, 8.968], [0.002, 7.654, 9.18], [3.237, 8.404, 7.978], [4.5, 3.216, 12.824], [6.521, 7.002, 10.995], [3.559, 5.682, 13.087], [3.664, 9.612, 11.344], [7.57, 10.186, 7.277], [0.005, 4.255, 10.483], [2.565, 8.672, 6.504], [0.044, 0.424, 11.325], [9.697, 3.078, 6.434], [0.824, 4.291, 11.888], [6.217, 10.44, 14.801], [7.292, 5.825, 11.817], [2.15, 1.126, 5.903], [9.974, 0.565, 7.341], [9.91, 5.659, 6.311], [6.497, 2.114, 6.664], [4.753, 4.908, 9.017], [7.138, 0.727, 6.093], [9.022, 1.012, 10.851], [8.919, 4.444, 6.782], [8.658, 4.427, 8.401], [4.135, 9.626, 8.606], [9.021, 3.973, 9.907], [5.526, 8.958, 9.22], [3.717, 6.602, 14.482], [6.092, 4.233, 8.279], [2.189, 9.676, 12.059], [2.488, 2.455, 6.799], [8.942, 10.105, 8.159], [6.124, 3.7, 6.735], [1.508, 7.546, 6.021], [8.492, 1.073, 5.248], [7.918, 4.663, 10.88], [8.588, 10.453, 9.707], [9.748, 6.882, 10.388], [3.309, 4.565, 8.265], [6.03, 0.002, 5.148], [0.724, 1.404, 5.171], [4.748, 4.608, 10.618], [3.509, 2.799, 21.162], [5.259, 3.916, 21.443], [0.012, 5.326, 20.961], [5.252, 5.287, 22.912], [5.048, 6.564, 18.85], [8.681, 3.323, 17.304], [6.785, 0.225, 18.857], [7.012, 1.333, 22.553], [7.01, 0.076, 20.971], [8.767, 9.692, 19.209], [1.758, 0.036, 22.925], [6.931, 5.867, 18.889], [7.006, 8.05, 21.154], [5.308, 9.397, 19.339], [8.274, 3.71, 15.358], [4.652, 10.301, 12.403], [4.339, 10.002, 14.333], [1.39, 2.899, 17.76], [1.656, 7.926, 16.922], [3.554, 5.336, 18.888], [3.497, 5.327, 20.961], [10.428, 5.692, 18.823], [8.763, 3.914, 21.446], [8.756, 5.289, 22.913], [7.263, 2.054, 18.108], [1.993, 6.576, 18.352], [8.764, 0.037, 22.923], [5.26, 0.037, 22.926], [5.257, 9.167, 21.453], [3.504, 10.188, 18.708], [3.506, 0.075, 20.969], [5.34, 2.664, 15.629], [0.012, 2.8, 21.164], [3.503, 6.578, 22.547], [1.76, 3.917, 21.45], [0.201, 0.101, 18.819], [0.011, 0.077, 20.965], [0.005, 8.051, 21.157], [5.263, 2.48, 22.972], [1.752, 7.73, 22.976], [8.75, 4.343, 19.197], [2.313, 6.946, 15.277], [3.4, 3.759, 17.421], [3.511, 1.33, 22.553], [5.229, 4.049, 19.345], [10.276, 6.98, 17.109], [10.468, 4.362, 17.314], [1.762, 2.479, 22.98], [5.257, 7.727, 22.975], [7.15, 7.162, 17.312], [7.371, 9.96, 17.122], [7.004, 6.58, 22.542], [3.201, 9.263, 16.966], [7.002, 5.326, 20.957], [5.438, 2.964, 17.592], [8.757, 9.168, 21.449], [0.011, 1.328, 22.553], [1.237, 2.473, 15.848], [4.658, 5.652, 15.397], [8.78, 8.28, 17.546], [7.013, 2.801, 21.159], [8.753, 7.73, 22.973], [1.73, 9.24, 19.32], [1.646, 4.218, 19.358], [1.755, 9.168, 21.45], [3.505, 8.05, 21.162], [2.019, 1.174, 18.593], [8.792, 6.925, 19.175], [1.756, 5.288, 22.923], [8.761, 2.48, 22.979], [0.146, 9.487, 17.14], [0.005, 6.582, 22.546], [6.876, 4.537, 17.336], [4.915, 1.136, 18.267], [0.52, 3.156, 12.988], [2.885, 0.779, 14.506], [6.903, 2.511, 13.718], [3.226, 3.372, 14.848], [0.304, 1.124, 14.157], [7.082, 6.07, 15.209], [8.304, 8.567, 15.341], [10.047, 1.861, 18.054]]}, "structure_after_r2SCAN": {"cell_angstrom": [10.5, 10.5, 28.0], "elements": "O Si O O O Si Si Si Si O O Si O O O O Si O O O O O O Si O Si O O O O O Si O O O O Si O O Si O O Si O Si Si O O O Si Si Si Si O Si Si O Si O O O Si Si O O O O O O O O O O Hf O O O Hf Hf Hf O O O Hf O O O O Hf Hf Hf Hf O Hf Hf O O O O O Hf Hf O O O Hf Hf Hf O O O O O O O Hf O O O O O O O Hf O O Hf Hf Hf O O Hf O O O O Hf O O O O O O Hf O O O O Ac Ac Ac Ac O O", "tags": "1001110111111100000110001101011101111010101110000101000111010000011100012222111221212111111121221122212122212222111211122112121221112211221122121111111111", "positions_angstrom": [[4.123, 8.049, 11.034], [4.524, 10.298, 5.684], [1.972, 4.996, 6.229], [3.478, 10.368, 9.881], [0.498, 5.855, 12.435], [3.816, 4.527, 11.935], [3.104, 3.962, 6.8], [9.902, 6.94, 11.98], [5.344, 7.6, 10.029], [0.985, 8.702, 9.923], [8.455, 6.577, 12.617], [0.75, 9.427, 11.342], [2.354, 4.277, 11.284], [8.979, 2.355, 9.944], [4.598, 0.019, 7.321], [3.506, 0.895, 5.02], [0.924, 6.164, 6.695], [7.426, 4.479, 6.077], [9.435, 8.549, 8.393], [4.064, 8.114, 14.128], [8.318, 0.809, 15.101], [1.912, 10.171, 6.625], [0.801, 6.593, 8.264], [9.848, 1.529, 6.028], [10.349, 8.479, 12.33], [7.351, 10.073, 15.452], [3.828, 8.836, 5.459], [8.368, 1.234, 12.248], [4.62, 3.964, 6.133], [6.375, 5.123, 12.914], [4.956, 6.521, 8.893], [-0.011, 7.643, 9.182], [3.237, 8.404, 7.978], [4.345, 3.259, 12.764], [6.569, 7.005, 10.898], [3.402, 5.741, 13.024], [3.66, 9.595, 11.325], [7.57, 10.186, 7.277], [-0.024, 4.292, 10.437], [2.565, 8.672, 6.504], [0.085, 0.415, 11.272], [9.697, 3.078, 6.434], [0.834, 4.356, 11.811], [5.913, 10.49, 14.789], [7.246, 5.803, 11.768], [2.15, 1.126, 5.903], [9.974, 0.565, 7.341], [9.91, 5.659, 6.311], [6.497, 2.114, 6.664], [4.755, 4.93, 9.002], [7.138, 0.727, 6.093], [9.06, 1.014, 10.836], [8.919, 4.444, 6.782], [8.658, 4.427, 8.401], [4.135, 9.626, 8.606], [9.002, 3.959, 9.9], [5.543, 8.973, 9.18], [3.444, 6.659, 14.436], [6.092, 4.233, 8.279], [2.19, 9.572, 12.051], [2.488, 2.455, 6.799], [8.942, 10.105, 8.159], [6.124, 3.7, 6.735], [1.508, 7.546, 6.021], [8.492, 1.073, 5.248], [7.881, 4.609, 10.872], [8.585, 10.454, 9.706], [9.694, 6.885, 10.365], [3.309, 4.565, 8.265], [6.03, 0.002, 5.148], [0.724, 1.404, 5.171], [4.754, 4.686, 10.605], [3.136, 2.869, 21.093], [4.886, 3.986, 21.374], [-0.361, 5.396, 20.892], [4.879, 5.357, 22.843], [4.691, 6.595, 18.797], [8.335, 3.315, 17.256], [6.41, 0.256, 18.782], [6.639, 1.403, 22.484], [6.637, 0.146, 20.902], [8.406, 9.719, 19.166], [1.385, 0.106, 22.856], [6.569, 5.887, 18.809], [6.634, 8.12, 21.085], [4.927, 9.447, 19.283], [7.998, 3.699, 15.309], [4.588, 10.36, 12.377], [4.045, 10.073, 14.278], [1.054, 2.928, 17.684], [1.29, 7.917, 16.823], [3.201, 5.372, 18.807], [3.124, 5.397, 20.893], [10.08, 5.714, 18.748], [8.39, 3.984, 21.377], [8.383, 5.359, 22.844], [6.898, 2.074, 18.076], [1.642, 6.616, 18.28], [8.392, 0.107, 22.854], [4.887, 0.107, 22.857], [4.884, 9.237, 21.384], [3.133, 10.223, 18.62], [3.133, 0.145, 20.9], [5.043, 2.698, 15.564], [-0.361, 2.87, 21.095], [3.13, 6.648, 22.478], [1.387, 3.987, 21.381], [-0.157, 0.129, 18.741], [-0.362, 0.147, 20.896], [-0.368, 8.121, 21.088], [4.89, 2.55, 22.904], [1.379, 7.8, 22.908], [8.394, 4.367, 19.151], [2.001, 6.925, 15.202], [3.052, 3.797, 17.352], [3.138, 1.4, 22.484], [4.866, 4.085, 19.279], [9.916, 6.983, 17.031], [10.11, 4.374, 17.259], [1.389, 2.549, 22.911], [4.884, 7.797, 22.906], [6.801, 7.187, 17.27], [7.051, 9.977, 17.076], [6.631, 6.65, 22.473], [2.799, 9.288, 16.893], [6.629, 5.396, 20.888], [5.082, 2.992, 17.503], [8.384, 9.238, 21.38], [-0.362, 1.398, 22.484], [0.944, 2.506, 15.794], [4.391, 5.749, 15.368], [8.432, 8.296, 17.51], [6.64, 2.871, 21.09], [8.38, 7.8, 22.905], [1.371, 9.29, 19.276], [1.29, 4.266, 19.295], [1.382, 9.238, 21.381], [3.132, 8.12, 21.094], [1.661, 1.202, 18.524], [8.454, 6.952, 19.124], [1.383, 5.358, 22.854], [8.388, 2.55, 22.911], [-0.203, 9.492, 17.088], [-0.368, 6.652, 22.478], [6.547, 4.55, 17.271], [4.554, 1.15, 18.149], [0.608, 3.232, 12.933], [2.604, 0.851, 14.387], [6.638, 2.456, 13.655], [2.899, 3.441, 14.732], [0.023, 1.159, 14.063], [6.846, 6.069, 15.146], [7.97, 8.579, 15.289], [9.708, 1.878, 17.987]]}, "run_times": ["melt and quench of 2 cells with the learned potential PET-MAD, 64 runs (154 atoms): 1,925 to 4,629 s each on 4 vCPUs (AMD EPYC, Intel Xeon).", "r²SCAN relaxation, 128 runs (154 atoms): 229 to 1,231 s each on 16 vCPUs (AMD EPYC, Intel Xeon).", "HSE06 single point, 4 runs (154 atoms): 626 to 1,275 s each on 16 vCPUs (AMD EPYC)."]}